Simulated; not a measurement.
{"formula": "CaY5Sb6", "space_group": "C2/m", "property": "relaxed structure and formation energy", "method": {"name": "r²SCAN+rVV10", "program": "dft"}, "notes": ["A learned potential took the relaxation's first steps, and DFT finished it. No distortion of lower symmetry was looked for, except any that an order of spins or orbitals brings, so the crystal may be unstable against one.", "The values with spin–orbit coupling rest on a further run, with no atom moved. All the others leave it out.", "The hull is built from a list of measured and predicted phases of these elements, in the same method. Most of those were relaxed by a learned potential and then loosely by DFT, which in a few left the potential's cell as it was.", "In our tests the cohesive energies of 22 transition metals missed by 0.4 eV per atom on average, and a compound carries its elements' errors in proportion.", "The states at the Fermi level are averaged over about 0.1 eV.", "A label such as Y1 counts that element's sites, in the structure's order.", "The formation energy is relative to fcc Ca, hcp Y (ferromagnetic in r²SCAN+rVV10, unlike the real metal; the moments lower that metal by about 40 meV per Y atom) and rhombohedral Sb.", "Our list of phases has no other structure of this formula, so none was compared."], "structure": {"cell": {"a": 7.605, "b": 13.166, "c": 7.602, "beta": 109.42}, "sites": [["Ca", "2a", 0, 0, 0], ["Y", "2d", 0, 0.5, 0.5], ["Y", "4g", 0, 0.3327, 0], ["Y", "4h", 0, 0.165, 0.5], ["Sb", "4i", 0.2542, 0, 0.7483], ["Sb", "8j", 0.2466, 0.331, 0.7474]], "relaxed_in": "r²SCAN+rVV10", "before_relaxation": {"source": "a calculated one from the Alexandria database", "space_group": "C2/m", "cell": {"a": 7.637, "b": 13.248, "c": 7.652, "beta": 109.5}, "sites": [["Ca", "2a", 0, 0, 0], ["Y", "2d", 0, 0.5, 0.5], ["Y", "4g", 0, 0.3325, 0], ["Y", "4h", 0, 0.1648, 0.5], ["Sb", "4i", 0.2545, 0, 0.7481], ["Sb", "8j", 0.2464, 0.3309, 0.7472]]}}, "values": {"formation_energy_eV_per_atom": -1.331, "energy_above_hull_meV_per_atom": 22, "cohesive_energy_eV_per_atom": 4.72, "band_gap_eV": 0.0, "states_at_fermi_level_per_eV_per_atom": 0.21, "unenhanced_sommerfeld_coefficient_mJ_per_K2_per_mol_of_atoms": 0.5, "density_g_per_cm3": 5.62, "volume_Å3_per_atom": 29.91, "magnetic_order": "none", "formation_energy_with_spin_orbit_eV_per_atom": -1.336, "band_gap_with_spin_orbit_eV": 0.0, "states_at_fermi_level_with_spin_orbit_per_eV_per_atom": 0.22, "dimensions_of_bonding": 3, "is_polar": false, "nearest_neighbours_Å": {"Y–Sb": 3.07, "Ca–Sb": 3.14}, "neighbours": {"Ca": "6 Sb at 3.14 Å [octahedron]", "Y1": "6 Sb (2 at 3.07 and 4 at 3.11 Å) [octahedron]", "Y2": "6 Sb at 3.10 Å [octahedron]", "Y3": "6 Sb (2 at 3.08, 2 at 3.10 and 2 at 3.11 Å) [octahedron]", "Sb1": "5 Y (1 at 3.07 and 4 at 3.10 Å) and 1 Ca at 3.14 Å", "Sb2": "5 Y (1 at 3.08, 2 at 3.10 and 2 at 3.11 Å) and 1 Ca at 3.14 Å"}, "lowest_mixture_of_other_formulas": [{"formula": "YSb", "space_group": "Fm-3m", "share_of_atoms": 0.833, "formation_energy_eV_per_atom": -1.405, "structure_is_from": "the Materials Project"}, {"formula": "CaSb", "space_group": "P-62m", "share_of_atoms": 0.167, "formation_energy_eV_per_atom": -1.09, "structure_is_by_analogy": true}], "energy_above_that_mixture_meV_per_atom": 22}, "notes_on_the_results": {"notes": ["No lower state came from starting with parallel spins."], "on_the_method": {"known_error": "On compounds with a large volume per atom in our tests, it missed measured formation enthalpies by 0.06 eV per atom and volumes by 1.7% on average. Its competing phases and elements may have used any of our builds. Put on one zero, their energies agreed within 0.13 meV per atom in nine of ten, but about one magnetic run in fifty ended in another state."}}, "run_times": {"relaxation_and_ground_state": ["The learned potential PET-MAD, first guess at the structure, which DFT may not use (12 atoms): 11 s on 4 vCPUs (AMD EPYC).", "r²SCAN+rVV10 single point (12 atoms, 3×3×3 k-mesh, spin-polarised): 18 s on 4 vCPUs (AMD EPYC).", "r²SCAN+rVV10 single point, 4 runs (12 atoms): from 7 s (96 k-points, light settings) to 14 s (294 k-points) on 16 vCPUs (AMD EPYC), summing to 45 s.", "r²SCAN+rVV10 relaxation (12 atoms, 5×5×5 k-mesh, 4 steps): 13 s on 16 vCPUs (AMD EPYC).", "r²SCAN+rVV10 single point with band energies (12 atoms, 5×5×5 k-mesh, bands at 189 k-points): 19 s on 16 vCPUs (AMD EPYC).", "r²SCAN+rVV10 single point with density of states (12 atoms, 4×4×4 k-mesh, 8×8×8 k-mesh for the density of states): 16 s on 16 vCPUs (AMD EPYC).", "r²SCAN+rVV10+SOC single point with density of states (12 atoms, 4×4×4 k-mesh, 8×8×8 k-mesh for the density of states): 59 s on 16 vCPUs (AMD EPYC).", "Together these used 42 vCPU-minutes."]}}